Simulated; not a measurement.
{"formula": "Re4Si7", "space_group": "Cm", "property": "orbital make-up of the electronic states", "method": {"name": "r²SCAN, with Löwdin's projections of the states", "program": "our DFT code", "known_error": "In our tests on 61 crystals, our DFT code and VASP agreed within 0.05 eV on a centre and 1 point on a share nine times in ten, but another choice of orbitals often changes a share by 10 to 60% of itself, and typically moves a centre by 0.1 eV, or by 0.3 for an early metal's d and 0.7 for a metal's p."}, "notes": ["Our DFT code projects the states on free atoms' orbitals, made orthogonal by Löwdin's method, and our own script averages over energy, so counts and shares are approximate.", "A shell's centre is the mean energy of the middle 80% of its filled states, over all its element's atoms, and its marks are the means around their 10% and 90% points. Its count includes its share of the bonds, so a formally empty shell has one too.", "Energies are from the valence-band top, and states are counted down to −12 eV, or −17 for Si 3p. A shell may have gaps between its marks, so its centre is a mean and needn't be a level. Weight in a distant band can pull a mark far out, and the centre too.", "The shares of the highest filled and the lowest empty state are means over any states that are degenerate with them. Those within 0.3 eV can differ, since a flatter band nearby can outweigh that state.", "The rest of the states lies in shells that aren't named, such as most elements' outer s, or in no orbital, as between the atoms. Most metals' empty p shells aren't projected on, so their neighbours' counts and shares take in part of that weight.", "These states are calculated without spin–orbit coupling, which would split Re 5d, and could mix or swap the make-up of the band edges.", "The remaining notes are on the crystal's structure and ground state.", "The ground state's two gaps alone don't show whether spin–orbit coupling has inverted the bands.", "In an intermetallic compound, boride, carbide or silicide of a transition metal, the gap in r²SCAN can be too wide as well as too narrow."], "caution": "The crystal's structure or ground state is in some doubt; see the notes after the results.", "values": {"filled_shells": {"Re 5d": {"electrons_per_atom": 6.3, "centre_eV": -3.43, "lower_mark_eV": -7.4, "upper_mark_eV": -1.2}, "Si 3p": {"electrons_per_atom": 2.7, "centre_eV": -5.16, "lower_mark_eV": -10.4, "upper_mark_eV": -1.9}}, "shares_within_0.3_eV_of_the_valence_band_top_percent": {"Re 5d": 94, "Si 3p": 4, "the rest": 2}, "shares_within_0.3_eV_of_the_conduction_band_bottom_percent": {"Re 5d": 47, "Si 3p": 40, "the rest": 13}, "shares_of_the_highest_filled_state_percent": {"Re 5d": 96, "Si 3p": 3, "the rest": 1}, "shares_of_the_lowest_empty_state_percent": {"Si 3p": 47, "Re 5d": 41, "the rest": 12}}, "structure": {"cell": {"a": 23.246, "b": 3.122, "c": 8.311, "beta": 92.63}, "sites": [["Re", "2a", 0, 0, 0], ["Re", "2a", 0.1178, 0, 0.8586], ["Re", "2a", 0.2455, 0, 0.7341], ["Re", "2a", 0.369, 0, 0.6117], ["Re", "2a", 0.4954, 0, 0.4799], ["Re", "2a", 0.6193, 0, 0.3753], ["Re", "2a", 0.7488, 0, 0.2482], ["Re", "2a", 0.8689, 0, 0.1177], ["Si", "2a", 0.0376, 0, 0.286], ["Si", "2a", 0.0771, 0, 0.5733], ["Si", "2a", 0.2002, 0, 0.4341], ["Si", "2a", 0.2813, 0, 0.0326], ["Si", "2a", 0.3298, 0, 0.3183], ["Si", "2a", 0.4506, 0, 0.185], ["Si", "2a", 0.5276, 0, 0.7794], ["Si", "2a", 0.5799, 0, 0.0792], ["Si", "2a", 0.6628, 0, 0.6644], ["Si", "2a", 0.6797, 0, 0.0223], ["Si", "2a", 0.7854, 0, 0.5359], ["Si", "2a", 0.8247, 0, 0.8312], ["Si", "2a", 0.9148, 0, 0.4157], ["Si", "2a", 0.9248, 0, 0.7935]], "relaxed_in": "r²SCAN", "starting_structure": "a calculated one from the Materials Project"}, "ground_state": {"method": "r²SCAN", "program": "our DFT code", "energy_above_hull_meV_per_atom": 71, "magnetic_order": "none"}, "notes_on_the_results": {"notes": ["The remaining notes are on the crystal's structure and ground state.", "The crystal lies 71 meV per atom above another structure of this formula, one from the Materials Project in space group Cm too but with its atoms arranged differently."]}, "run_times": {"this_property": ["Our DFT code, r²SCAN single point with density of states (22 atoms, 400 k-points, 2,268-point k-mesh for the density of states): 5.2 min on 16 vCPUs (AMD EPYC)."]}}